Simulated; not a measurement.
{"formula": "Ba3TiMoO8", "space_group": "R3m", "property": "band gap", "method": {"name": "HSE06, without phonons or spin–orbit coupling, but for the values that name the coupling", "program": "dft"}, "notes": ["HSE06's band edges were sought on its k-mesh, at points where the ground state's bands lie at or near their edges, and where its own levels pointed to a narrower gap. So a place that symmetry doesn't fix is usually taken from those bands, and is only rough.", "Coordinates of k are in the reciprocal axes of the conventional cell."], "structure": {"cell": {"a": 5.944, "c": 21.41}, "sites": [["Ba", "3a", 0, 0, 0], ["Ba", "3a", 0, 0, 0.1879], ["Ba", "3a", 0, 0, 0.4036], ["Ti", "3a", 0, 0, 0.7929], ["Mo", "3a", 0, 0, 0.6058], ["O", "3a", 0, 0, 0.5238], ["O", "3a", 0, 0, 0.8774], ["O", "9b", 0.1649, 0.8351, 0.7623], ["O", "9b", 0.1705, 0.8295, 0.2991]], "relaxed_in": "r²SCAN", "starting_structure": "a calculated one from the Alexandria database"}, "values": {"band_gap_eV": 4.16, "gap_type": "indirect", "valence_top_at": "Γ", "conduction_bottom_at": "zone-boundary point k = (0.5, 0, 0.5)", "least_direct_gap_eV": 4.22, "least_direct_gap_at": "near k = (0.29, 0, 1.01)", "band_gap_with_spin_orbit_eV": 4.15}, "ground_state": {"method": "r²SCAN", "program": "dft", "energy_above_hull_meV_per_atom": 21, "band_gap_eV": 3.14, "magnetic_order": "none"}, "notes_on_the_results": {"notes": ["The gap with spin–orbit coupling is HSE06's, less the 0.01 eV that the coupling takes from the gap in r²SCAN on this structure."], "on_the_method": {"known_error": "In our tests on 35 oxides of early transition metals to which it gave over 4 eV, HSE06's gap was always wider than the measured one, mostly an edge of absorption, by 1.0 eV on average."}}, "run_times": {"this_property": ["HSE06 single point with band energies (13 atoms, 25 k-points, bands at 5 k-points): 26 s on 16 vCPUs (AMD EPYC).", "r²SCAN+SOC single point with band energies (13 atoms, 50 k-points, with a search for the band edges over many further k-points): 49 s on 16 vCPUs (AMD EPYC).", "Together these used 20 vCPU-minutes.", "Of these, the runs added for a study of the band edges with spin–orbit coupling (methods run: r²SCAN+SOC) used 13 vCPU-minutes.", "A calculation may also rest on runs that weren't added for it."]}}